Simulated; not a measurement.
{"property": "core-level binding energies and their shifts (XPS)", "surface": "Ir(111), with a quarter layer of O in fcc hollows (2×2)", "species": "iPrOH (isopropanol), adsorbed whole. Its O is bonded to 1 Ir of the surface. It donates 1 hydrogen bond.", "structure_from": "r²SCAN+rVV10 in our DFT code relaxed it, after a search with a learned potential. It's the lowest structure found in which the adsorbate stays whole, and its reactions, which may lead lower, weren't searched for. In that functional it lies at -1.23 eV from the clean slab and the free adsorbate.", "series": ["Core levels after adsorption of water and the alcohols, ROH, on Ir(111), with a quarter layer of O in fcc hollows (2×2), changing the group R", "Core levels after adsorption of iPrOH on metals with adsorbed O, changing the metal, with its usual cover of O"], "slab": "The slab was cut from the bulk crystal, with 4 atomic layers. The lowest 2 are held at the bulk's places. Here its cell has 64 Ir, 5 O, 3 C and 8 H in all, on 1.02 nm², which makes 0.98 of the added species per nm².", "definition": "A binding energy is the energy that takes one electron out of that atom's core shell, with the other electrons relaxed and the nuclei held, as in the main line of an X-ray photoelectron spectrum (XPS). It counts from the Fermi level. For a shift from a gas, the clean face's work function is added. A shift is this line less the other, so that a positive one is a higher binding energy. Its initial-state part is the change in the depth of the shell's Kohn–Sham level without a hole, and its final-state part is the rest, which is negative where the hole is better screened. Satellites, multiplets and vibrations are left out.", "method": "Plane-wave PAW DFT in VASP 6.6.1, in r²SCAN, RPBE and PBEsol, all on that one structure, with a cutoff of 450 eV, real-space projectors, Gaussian smearing of 0.15 eV, a shifted 3×3 mesh, and the Coulomb kernel cut off across the vacuum. The PAW files are Ir, O, C and H. Each energy is the difference of two self-consistent total energies, with and without the hole (ΔSCF). The hole is spherical and has no spin, and the rest of the core is frozen. The runs have no spin. The electron goes to the Fermi level. Our own classical correction, for a charge and its mirror image with the calculated dipole, takes out the repulsion of the hole's periodic images. Charges are Bader's, from critic2, and count the hole's own. They're only a rough guide to a shift, since a hole makes its atom's basin swell, and the border between two atoms of one element moves easily. So a species' gain of Bader electrons overstates what the hole draws from the slab, most of all where its atom is bonded to the surface. A bond here is a distance within about 0.4 Å of the sum of two covalent radii.", "scale": "The calculation gives only differences, so each functional is made to match one measured line of each element, which no shift depends on: O 1s at 539.9 eV in H2O gas (as given by Ozaki et al., 2016); C 1s at 290.84 eV in CH4 gas (as given by Wang and Chong, 2025); Ir 4f7/2 at 60.8 eV from the Fermi level in iridium (as given by the X-Ray Data Booklet).", "known_errors": "Our lab check was on faces of metals, clean and with atoms or small molecules. r²SCAN missed 19 measured shifts of the substrate's own top atoms by 0.07 eV on average, or 20% of their mean size (RPBE by 0.06 eV and PBEsol by 0.06 eV), and by 0.1 at most, and had the right sign in 15 of the 15 of 0.2 eV or more. It missed 34 binding energies by 0.20 eV on average, or 0.05% (RPBE by 0.26 eV and PBEsol by 0.27 eV), and by 0.7 at most. In a change of those from one species or surface to another it missed by 0.29 eV, or 23% of the changes' mean size. That met our own marks. On the molecules by which we chose the PAW files, r²SCAN's shifts differed on average from those of all-electron PySCF, whose whole core relaxes, by 0.03 eV for O (2%; 8 molecules; 0.05 eV in the final-state part alone) and 0.05 eV for C (1%; 10 molecules; 0.03 eV in the final-state part alone). No all-electron calculation has tested the frozen core of Ir. In tests on Al, Cu or Ru, a line moved by 0.02 eV on average and 0.07 at most with the holes twice as far apart, at the same coverage (6 holes, in PBEsol); by 0.01 eV on average and 0.02 at most with a finer k-mesh (6 holes, in PBEsol); by 0.04 eV on average and 0.14 at most with a cutoff of 600 eV and exact projectors (6 holes, in r²SCAN). At the top of a tall species the holes' distance moved one by 0.11 eV. No thicker slab of a metal was tested. No shift of a surface species from a free molecule was checked against measurements, and such a one also has the error of the face's vacuum level. The lines are for this coverage, and include the field of the species in the other cells. In three PBEsol tests outside metals, a quarter of the coverage moved a line by 0.14 to 0.37 eV, or 14 to 27% of the species' change to the vacuum level. A line also depends on its structure: bonds 0.02 Å shorter moved one molecule's Hf 4f by 0.22 eV.", "substrate": {"about": "Its own lines are of a hole in a supercell of 64 atoms of the bulk crystal, at the slab's calculated lattice. The scales' crystals have lattices of their own, so even a pure metal's line can differ a little from the one that sets its scale.", "binding_energy_eV": {"Ir 4f7/2": {"r²SCAN": 60.81, "RPBE": 60.81, "PBEsol": 60.81}}, "clean_face's_work_function_eV": {"r²SCAN": 5.71, "RPBE": 5.47, "PBEsol": 5.73}, "work_function_with_the_species_in_r²SCAN_eV": 4.65}, "lines": [{"line": "O 1s", "atom": "O1", "which_is": "O in iPrOH, bonded to H and C, and to Ir of the surface", "atoms_like_it_with_itself": 1, "bond_lengths_ang": {"H": [0.97], "C": [1.47], "surface Ir": [2.18]}, "hydrogen_bonds": ["donated to O, 2.22 Å from the H"], "height_over_the_clean_face's_outermost_heavy_atom_ang": 0.9, "binding_energy_eV": {"r²SCAN": 532.68, "RPBE": 532.73, "PBEsol": 532.75}, "shifts": [{"from": "free iPrOH's O bonded to H and C", "eV": {"r²SCAN": -0.1, "RPBE": -0.26, "PBEsol": -0.08}, "initial-state_part_in_r²SCAN_eV": 2.92, "final-state_part_in_r²SCAN_eV": -3.02}], "in_r²SCAN": {"bader_charge_without_and_with_the_hole_e": [-1.16, -0.78], "species'_gain_of_bader_electrons_with_the_hole": 0.32, "correction_for_the_hole's_images_already_included_eV": -0.07}}, {"line": "C 1s", "atom": "C2", "which_is": "C in iPrOH, bonded to H, O and 2 C", "atoms_like_it_with_itself": 1, "bond_lengths_ang": {"H": [1.09], "O": [1.47], "C": [1.51, 1.51]}, "height_over_the_clean_face's_outermost_heavy_atom_ang": 2.0, "binding_energy_eV": {"r²SCAN": 286.11, "RPBE": 286.13, "PBEsol": 286.1}, "shifts": [{"from": "free iPrOH's C bonded to H, O and 2 C", "eV": {"r²SCAN": -0.43, "RPBE": -0.57, "PBEsol": -0.47}, "initial-state_part_in_r²SCAN_eV": 1.62, "final-state_part_in_r²SCAN_eV": -2.05}], "in_r²SCAN": {"bader_charge_without_and_with_the_hole_e": [0.43, -0.64], "species'_gain_of_bader_electrons_with_the_hole": 0.32, "correction_for_the_hole's_images_already_included_eV": -0.16}}, {"line": "C 1s", "atom": "C3", "which_is": "C in iPrOH, bonded to 3 H and C", "atoms_like_it_with_itself": 2, "bond_lengths_ang": {"H": [1.09, 1.09, 1.09], "C": [1.51]}, "height_over_the_clean_face's_outermost_heavy_atom_ang": 3.0, "doubt": "With a hole in every cell the work function is under 2 eV, so the species probably draws too many electrons. In one such test, putting the holes twice as far apart cut those by 30%, and the line by 0.11 eV.", "binding_energy_eV": {"r²SCAN": 284.78, "RPBE": 284.97, "PBEsol": 284.77}, "shifts": [{"from": "free iPrOH's C bonded to 3 H and C (the mean of 2 such atoms, at 290.64 eV in r²SCAN, which lie from 290.56 to 290.73)", "eV": {"r²SCAN": -0.15, "RPBE": -0.18, "PBEsol": -0.17}, "initial-state_part_in_r²SCAN_eV": 1.28, "final-state_part_in_r²SCAN_eV": -1.43}], "in_r²SCAN": {"bader_charge_without_and_with_the_hole_e": [0.05, -1.1], "species'_gain_of_bader_electrons_with_the_hole": 0.23, "range_of_the_like_atoms'_initial-state_shifts_from_this_one_eV": [0.0, 0.14], "correction_for_the_hole's_images_already_included_eV": -0.37}}, {"line": "Ir 4f7/2", "atom": "Ir4", "which_is": "surface Ir bonded to 9 Ir, and to O of the species", "atoms_like_it_with_itself": 1, "bond_lengths_ang": {"Ir": "2.70 to 2.73", "species O": [2.18]}, "height_over_the_clean_face's_outermost_heavy_atom_ang": -1.2, "binding_energy_eV": {"r²SCAN": 60.49, "RPBE": 60.48, "PBEsol": 60.5}, "shifts": [{"from": "the substrate's own line", "eV": {"r²SCAN": -0.32, "RPBE": -0.33, "PBEsol": -0.3}, "initial-state_part_in_r²SCAN_eV": -0.34, "final-state_part_in_r²SCAN_eV": 0.02}], "in_r²SCAN": {"bader_charge_without_and_with_the_hole_e": [0.14, -0.03], "correction_for_the_hole's_images_already_included_eV": 0.0}}], "agreement_of_the_functionals": {"shifts_whose_sign_they_agree_on": 3, "shifts_whose_sign_they_disagree_on": 0, "other_shifts_within_0.1_eV_of_zero_in_one_or_more": 1, "their_mean_span": "0.09 eV, or 36% of the shifts' mean size"}, "clean_face's_top_atoms'_binding_energies_in_r²SCAN_eV": ["O bonded to 3 Ir, 0.0 Å deep: 530.22", "Ir bonded to O and 9 Ir, 1.2 Å deep: 60.71", "Ir bonded to 9 Ir, 1.3 Å deep: 60.08", "Ir bonded to 12 Ir, 3.4 Å deep: 60.88"], "structure": {"about": "In Å, with z along the outward normal. The atoms with lines are numbered, and the rest of the species and the slab's nearest atoms follow.", "cell_ang": [[10.844, 0.0, 0.0], [-5.422, 9.391, 0.0], [0.0, 0.0, 22.0]], "atoms": ["O1 0.00 0.00 0.00", "C2 0.41 -0.95 1.05", "C3 1.25 -0.17 2.05", "Ir4 0.11 -0.27 -2.16", "C -0.82 -1.60 1.64", "H -1.45 -0.86 2.13", "H -1.40 -2.11 0.87", "H -0.52 -2.34 2.39", "H 1.02 -1.68 0.53", "H 2.08 0.32 1.54", "H 0.65 0.59 2.55", "H 1.64 -0.85 2.80", "H -0.88 0.36 0.20", "O -2.57 1.28 -0.91", "O 0.11 -3.41 -0.93", "Ir 0.11 -1.82 -4.36", "Ir 1.46 0.51 -4.37", "Ir -1.24 0.51 -4.39", "Ir -1.31 -2.59 -2.15", "Ir -2.62 -0.34 -2.16", "Ir 1.53 -2.60 -2.15", "Ir -1.19 2.13 -2.16", "Ir 2.83 -0.33 -2.14", "Ir 1.42 2.13 -2.15", "O 2.81 1.30 -0.93"]}, "run_times": ["the ground state of a slab in VASP, in PBEsol and then RPBE and then r²SCAN (80 atoms): 2,586 s on 16 vCPUs (AMD EPYC).", "a core hole of a slab in VASP, in PBEsol and then RPBE and then r²SCAN, 4 runs (80 atoms): 1,561 to 3,118 s each on 16 vCPUs (AMD EPYC, Intel Xeon)."]}